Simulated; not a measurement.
{"title": "HI breaking the Ge–Ge dimer bond of (*Ge)₂(*GeH)GeI, on Ge(100)-(2×1), with one H on each dimer atom", "sort": "cleavage of a dimer bond", "process": "chemical etching, by neutral molecules or atoms in a vacuum, with no ions, light or solvent", "equation": "(*Ge)₂(*GeH)GeI + HI(g) → (*Ge)₂GeI₂ + *GeH₂", "notation": "A star marks an atom that is bound to the rest of the solid, a dot a dangling bond, and (g) one molecule or atom in the gas.", "surface": "Ge(100)-(2×1), with one H on each dimer atom. On the reacting Ge atom, I took the place of H.", "molecules": ["HI, hydrogen iodide"], "series": [{"series": "A molecule breaks one of a surface atom's bonds (the proton's relay: none; the surface: Ge(100)-(2×1), with one H on each dimer atom; the site: 1; the bond: to *GeH (a dimer bond); the atom's end groups: I; the atom's bonds to the solid: 3)", "what_changes": "the etchant", "here": "HI"}, {"series": "A molecule breaks one of a surface atom's bonds (the etchant: HI; the proton's relay: none; the surface: Ge(100)-(2×1), with one H on each dimer atom; the site: 1; the atom's end groups: I; the atom's bonds to the solid: 3; the kind of bond: one to the solid)", "what_changes": "the bond", "here": "to *GeH (a dimer bond)"}, {"series": "A molecule breaks one of a surface atom's bonds (the etchant: HI; the proton's relay: none; the atom's end groups: I; the atom's bonds to the solid: 3; the kind of bond: one to the solid)", "what_changes": "the surface and its site, and where an atom has unlike bonds the one that breaks", "here": "Ge(100)-(2×1), with one H on each dimer atom; site 1; (*Ge)₂(*GeH)GeI; bond to *GeH (a dimer bond)"}, {"series": "A molecule breaks one of a surface atom's bonds (the etchant: HI; the proton's relay: none; the surface: Ge(100)-(2×1), with one H on each dimer atom; the site: 1; the atom's end groups at first: I; the kind of bond: one to the solid; the earlier steps' gas: HI)", "what_changes": "the number of earlier steps on that atom, and where an atom has unlike bonds the one that breaks", "here": "0, (*Ge)₂(*GeH)GeI, bond to *GeH (a dimer bond)"}, {"series": "A molecule breaks one of a surface atom's bonds (the etchant: HX; the proton's relay: none; the surface: Ge(100)-(2×1), with one H on each dimer atom; the site: 1; the bond: to *GeH (a dimer bond); the atom's end groups: X; the atom's bonds to the solid: 3)", "what_changes": "the halogen X", "here": "I"}], "method": {"slab": "The slab was cut from the bulk crystal, with 7 atomic layers and an H-capped back. The lowest 2 layers and their H are held. For this record DFT relaxed all but the 32 held atoms of the slab's 80 (Ge₅₆H₂₃I), in a periodic cell of 11.31 by 11.31 Å at 90° (1.28 nm²) that is 27.5 Å high. The cell's sides and the held atoms' places were set beforehand, with our DFT code, another plane-wave PAW code.", "dft": "Plane-wave PAW DFT in VASP 6.6.1, with a cutoff of 500 eV, a 2×2 mesh of k-points shifted from Γ by 0.5 and 0.5 of a step, Gaussian smearing of 0.01 eV and a dipole correction. Each gas is one molecule in a box, at the same cutoff. The PAW datasets are VASP's Ge_GW, Ge_d, H_GW and I, whose projectors are applied in real space on slabs. Of an element's two, the one with the d shell as valence is for its atoms in the bonds that the search named, those that leave, those bound to N, O or F before the step, and a gas's. Structures were converged on r²SCAN+rVV10's own forces, to 0.03 eV/Å unless a doubt says otherwise, by our optimiser, in which a learned potential only chooses the next point. Each energy is then a single point from a fresh start, with its total moment held at a whole number. Where a closed shell on a slab had orbitals that polarise easily, or a narrow gap, a start with opposed moments was tried too, and a triplet if that won, if the gap was narrow or, in r²SCAN+rVV10, if one atom had filled and empty levels close together. A molecule with a small gap was tried at other total moments. Other methods began from r²SCAN+rVV10's moments, and on a slab kept an open shell's total. The lowest state is given, and that search can miss a lower one. The values in HSE06-D3(BJ), rev-vdW-DF2 and RPBE are such single points on r²SCAN+rVV10's structures, and not those methods' own minima or saddles. RPBE has no dispersion term, so can put a state that dispersion binds, as it does a large adsorbed molecule, far too high. Short launches in RPBE start each run, seed its spins, and print the charges of r²SCAN+rVV10's orbitals, which they then hold still. Their energies and forces, of which VASP can warn, aren't used. HSE06's exact exchange is on VASP's coarser grid (PRECFOCK = Fast), which by an estimate puts about 1% of such cases off by 0.02 to 0.05 eV, or over 10% of a small value.", "search": "Paths were searched with the potential PET-MAD (PET-MAD-S 1.6, learned from r²SCAN without spin), with D3(BJ) added. From 1 choice of reacting atoms it relaxed 284 poses with the bonds half made, tried to climb from 2 of them to saddles, and drove the bonds from 30 other starts, and found 4 paths, repeats included. One of the lowest paths was then tried in DFT. A path, or another reaction altogether, may exist. Beside those counts, a second search from 22 new starts, with another learned potential, offered DFT no further path.", "zero_point_terms": "They are harmonic, from the vibrations of 10 atoms at and around the reacting bonds, with all the others held. DFT's are from central differences of 0.03 Å, which soften the turning of an X–H, so that a free H₂'s or HF's reads up to about 200i cm⁻¹. "}, "known_errors": ["Where 17 saddles from the same search were set against experiments, mostly for small molecules on silicon and metals, r²SCAN+rVV10's energy from the gas was off by 0.38 eV on average (70% of their mean size), and too low in 16. Against seven measured activation energies of eliminations from silanes, halodisilanes and germanes in the gas, r²SCAN+rVV10 with zero-point terms was off by 0.18 eV on average (8%), and missed our mark on the changes between like reactions (0.28 eV off, or about 100% of their mean size). On those molecules ωB97M-V (7%) and CCSD(T) (5%) met our marks. The highest step of one atom's removal didn't predict the measured activation energies of eight whole etches of Si and SiO₂, and missed our mark. Three of those, all by halogens or their atoms, had a stage for which no path to a stable product was found, and the other five were off by 0.8 eV on average (about 80%). These checks, and any counts of repeated searches, are from calculations in our DFT code, another code. The quickest 26 of 28 steps that were searched afresh in both codes had the same sort of outcome, though in one a search found only a part of the path. Their r²SCAN+rVV10 barriers and other energies differed by a mean 0.018 eV (under 2%), and by at most 0.05 eV but for two reaction energies (0.13 and 0.28 eV), whose searches probably found different products. The other 2 weren't compared.", "In a random 44 steps with a whole barrier, a harder search from another seed moved that by a mean 0.04 eV (3%), and lowered no highest saddle by over 0.05 eV, but in two it found only a barrier 0.3 or 0.5 eV (5 or 48%) higher. Of eight with a partial or stray path, it lowered one by 1.05 eV (75% of those barriers' mean). Of 11 with no barrier, it gave a saddle in one. ", "Energies are electronic ones, extrapolated to no smearing, with no zero-point, thermal or entropy terms and no spin–orbit coupling. They hold for this slab and coverage, and the slab's size wasn't varied for this case."], "reacting_bonds": {"mechanism_searched": "The reacting Ge atom gains I, and the Ge atom from which it parts gains H.", "where_the_product's_search_began": "directly", "bonds_to_form": ["Ge49–I81", "Ge52–H82"], "bonds_to_break": ["I81–H82", "Ge49–Ge52"]}, "outcome": "No path for this step was found, so the barrier is unknown. The search ended thus: “It reacted in another way first.” The product is the lowest that a separate search with the potential found, relaxed by DFT.", "values": [{"quantity": "barrier", "definition": "No path was found.", "eV": null}, {"quantity": "adsorption energy", "definition": "The energy of the adsorbed complex less that of the reactants apart. It's negative where the gas binds, before it reacts. Only places near the reacting sites were searched.", "eV": {"r²SCAN+rVV10": -0.22, "HSE06-D3(BJ)": -0.32, "rev-vdW-DF2": -0.24, "RPBE": 0.04}, "agreement": "The slab's 3 methods with dispersion agree on the sign, and span 0.10 eV, or 45% of r²SCAN+rVV10's value. RPBE, without dispersion, has the opposite sign to r²SCAN+rVV10.", "zero_point_term_to_add_eV": {"r²SCAN+rVV10": 0.02}}, {"quantity": "reaction energy", "definition": "The energy of the surface after the step less that of the reactants apart. It's negative where the step releases energy.", "eV": {"r²SCAN+rVV10": -0.21, "HSE06-D3(BJ)": -0.42, "rev-vdW-DF2": -0.26, "RPBE": 0.62}, "agreement": "The slab's 3 methods with dispersion agree on the sign, and span 0.21 eV, or 100% of r²SCAN+rVV10's value. RPBE, without dispersion, has the opposite sign to r²SCAN+rVV10.", "zero_point_term_to_add_eV": {"r²SCAN+rVV10": 0.08}}], "states": {"about": "All of these are r²SCAN+rVV10's, unless a key names another method. An atom's number is its place in the cell, and a bonded neighbour is any atom within about 1.3 times the sum of the covalent radii, which at a saddle can be a mere contact. Energies count from the surface before the step, with any arriving gas far away. Stiff vibrations are the harmonic ones above 1300 cm⁻¹, of the atoms around the reacting bonds alone. A slab's gap and edges are those of the whole thin slab at its k-points, surface states and underside included, so they aren't the material's own. Those points omit Γ, so they can overstate even the slab's gap, and serve only to compare states. Where a molecule has no bound empty level, its LUMO is a state of its box. The dipole is the whole cell's, and is positive where its positive end is on top. Bader's charges are left out where their basins were doubtful, and on a slab with covalent bonds between like atoms, where their signs can mislead. Hirshfeld's are on another scale, and are usually several times smaller. ", "in_order": [{"state": "the surface before the step", "is": "a minimum", "lengths_Å": {"Ge49–Ge52": 2.51}, "stiff_vibrations_per_cm": [2064], "bonded_neighbours_Å": {"Ge49": "Ge42 2.45, Ge41 2.45, Ge52 2.51, I80 2.56", "Ge52": "H75 1.54, Ge45 2.45, Ge44 2.45, Ge49 2.51"}, "hirshfeld_charges_e": {"Ge49": 0.06, "Ge52": 0.06}, "gap_eV": {"r²SCAN+rVV10": 1.39, "HSE06-D3(BJ)": 1.75}, "band_edges_from_the_vacuum_eV": {"r²SCAN+rVV10": {"highest_filled": -5.19, "lowest_empty": -3.8}, "HSE06-D3(BJ)": {"highest_filled": -5.39, "lowest_empty": -3.64}}, "dipole_e_Å": -0.21}, {"state": "the arriving gas", "is": "a molecule of HI", "lengths_Å": {"I81–H82": 1.61}, "stiff_vibrations_per_cm": [2345], "bonded_neighbours_Å": {"I81": "H82 1.61", "H82": "I81 1.61"}, "hirshfeld_charges_e": {"I81": -0.04, "H82": 0.04}, "homo_lumo_gap_eV": {"r²SCAN+rVV10": 5.61, "HSE06-D3(BJ)": 6.2}}, {"state": "the adsorbed complex", "is": "a minimum off the path, the lowest that was found with the gas whole, which may lie at another site", "energy_eV": -0.22, "lengths_Å": {"I81–H82": 1.64, "H82–I80": 2.61, "I81–I80": 4.25}, "stiff_vibrations_per_cm": [2066, 2072], "bonded_neighbours_Å": {"I80": "Ge49 2.58", "I81": "H82 1.64", "H82": "I81 1.64"}, "hirshfeld_charges_e": {"I80": -0.04, "I81": -0.04, "H82": 0.0}, "gap_eV": {"r²SCAN+rVV10": 1.39, "HSE06-D3(BJ)": 1.75}, "dipole_e_Å": -0.34}, {"state": "the surface after the step", "is": "a minimum", "energy_eV": -0.21, "lengths_Å": {"Ge49–I81": 2.57, "Ge52–H82": 1.52, "I81–H82": 2.98, "Ge49–Ge52": 4.56}, "stiff_vibrations_per_cm": [2024, 2130], "bonded_neighbours_Å": {"Ge49": "Ge41 2.46, Ge42 2.46, I80 2.56, I81 2.57", "Ge52": "H82 1.52, H75 1.55, Ge44 2.44, Ge45 2.44", "I81": "Ge49 2.57", "H82": "Ge52 1.52"}, "hirshfeld_charges_e": {"Ge49": 0.11, "Ge52": 0.09, "I81": -0.03, "H82": -0.06}, "gap_eV": {"r²SCAN+rVV10": 1.49, "HSE06-D3(BJ)": 1.85}, "band_edges_from_the_vacuum_eV": {"r²SCAN+rVV10": {"highest_filled": -5.18, "lowest_empty": -3.69}, "HSE06-D3(BJ)": {"highest_filled": -5.37, "lowest_empty": -3.52}}, "dipole_e_Å": -0.21}]}, "structures": {"about": "Positions in Å of the reacting groups and the atoms that hold them, with the vacuum along +z. The minima and saddles are r²SCAN+rVV10's. The slab is periodic in its plane, so two bonded atoms may be printed a cell apart.", "the surface before the step": "Ge41 4.30 4.15 14.01; Ge42 7.16 7.01 14.00; Ge44 6.99 1.49 14.02; Ge45 9.82 4.32 14.02; Ge49 6.20 5.12 15.22; Ge52 7.97 3.35 15.29; H75 8.31 3.00 16.75; I80 5.54 5.81 17.60", "the surface after the step": "Ge41 4.30 4.12 14.03; Ge42 7.12 7.11 14.05; Ge44 7.01 1.42 14.03; Ge45 9.88 4.30 14.07; Ge49 5.71 5.60 15.39; Ge52 8.92 2.37 15.20; H75 9.97 1.32 14.77; I80 3.95 6.55 16.98; I81 7.29 4.73 17.22; H82 8.93 2.28 16.73"}, "run_times": ["r²SCAN+rVV10 relaxation in VASP, with the learned potential PET-MAD choosing the steps, 7 runs (80 to 82 atoms): 326 to 920 s each on 32 vCPUs (AMD EPYC, Intel Xeon).", "r²SCAN+rVV10 single point in VASP, after a rough start in RPBE, 7 runs (80 to 82 atoms): 323 to 462 s each on 32 vCPUs (AMD EPYC, Intel Xeon).", "search for the step's paths with the learned potential PET-MAD and D3(BJ), 2 runs (82 atoms): 2,065 to 2,544 s each on 16 vCPUs (AMD EPYC).", "starts for a second search with the learned potential PET-MAD and D3(BJ), 2 runs (82 atoms): 140 to 218 s each on 8 vCPUs (AMD EPYC, Intel Xeon).", "searches for saddles and their ends with a learned potential, and not DFT, 2 runs (82 atoms): 100 to 147 s each on one shared H100.", "single points on a second search's paths with the learned potential PET-MAD and D3(BJ) (82 atoms): 28 s on 4 vCPUs (Intel Xeon).", "r²SCAN+rVV10 relaxation of a molecule in VASP, with the learned potential PET-MAD choosing the steps (2 atoms): 52 s on 8 vCPUs (AMD EPYC).", "r²SCAN+rVV10 single point of a molecule in VASP, after a rough start in RPBE (2 atoms): 125 s on 8 vCPUs (AMD EPYC).", "r²SCAN+rVV10 search for saddles and their ends in VASP, with the learned potential PET-MAD choosing the steps, 2 runs (82 atoms): 9,975 to 20,702 s each on 32 vCPUs (Intel Xeon).", "search for the lowest product with the learned potential PET-MAD and D3(BJ) (82 atoms): 181 s on 16 vCPUs (AMD EPYC).", "rev-vdW-DF2 single point of a molecule in VASP, after a rough start in RPBE (2 atoms): 33 s on 8 vCPUs (AMD EPYC).", "RPBE single point of a molecule in VASP, after a rough start in RPBE (2 atoms): 17 s on 8 vCPUs (AMD EPYC).", "HSE06-D3(BJ) single point of a molecule in VASP, after a rough start in RPBE (2 atoms): 26 s on 8 vCPUs (AMD EPYC).", "rev-vdW-DF2 single point in VASP, after a rough start in RPBE, 4 runs (80 to 82 atoms): 254 to 641 s each on 16 vCPUs (AMD EPYC, Intel Xeon).", "RPBE single point in VASP, after a rough start in RPBE, 4 runs (80 to 82 atoms): 203 to 558 s each on 16 vCPUs (AMD EPYC, Intel Xeon).", "HSE06-D3(BJ) single point in VASP, after a rough start in RPBE, 4 runs (80 to 82 atoms): 677 to 920 s each on 32 vCPUs (AMD EPYC, Intel Xeon).", "r²SCAN+rVV10 force constants by finite differences in VASP, 4 runs (80 to 82 atoms): 5,351 to 6,954 s each on 32 vCPUs (AMD EPYC, Intel Xeon).", "r²SCAN+rVV10 force constants by finite differences in VASP (2 atoms): 300 s on 8 vCPUs (AMD EPYC)."]}